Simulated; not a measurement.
{"formula": "ZnGa2Se4", "space_group": "P-42m", "property": "point defect", "of": {"defect": "interstitial H"}, "method": {"name": "DD-RSH-CAM supercell at one k-point, with the atoms held where r²SCAN left them after a search in PBEsol, and corrected for its size", "program": "VASP 6.6.1, with our DFT code for the band gap and the permittivities, and pydefect 0.10.1 for the correction", "known_error": "Hydrogen's levels were 0.13 eV from measured ones on average in eight semiconductors."}, "notes": ["Charges from +1 to −1 were calculated, in a supercell of 56 atoms whose images lie 11.3 Å apart. There, at one mean-value k-point, away from Γ, VASP relaxed ten defect structures with PBEsol, and then, with r²SCAN, the best at each charge that the defect held. A relaxation stops, often at its first step in the second functional, once it is predicted to gain under 4 meV more in the first or 8 meV in the second, and that gain is counted. One that runs out of steps may have up to 50 meV left. The size correction (after Kumagai and Oba) uses a static permittivity of 9.9 to 10.2 by axis.", "Only its likeliest places were calculated, so a lower one may have been missed. Only the nearest neighbours are listed, so longer bonds may be left out.", "The remaining notes are on the crystal's structure and ground state.", "The gap in r²SCAN is typically 20 to 30% too narrow, by our tests."], "caution": "The crystal's structure or ground state is in some doubt; see the notes after the results.", "values": {"host_band_gap_eV": 2.6, "stable_charges": [1, -1], "transition_levels": [{"charges": "+1/-1", "above_valence_band_eV": 2.19, "below_conduction_band_eV": 0.41}]}, "structure": {"cell": {"a": 5.463, "c": 5.635}, "sites": [["Zn", "1a", 0, 0, 0], ["Ga", "2f", 0.5, 0, 0.5], ["Se", "4n", 0.2659, 0.2659, 0.2394]], "relaxed_in": "r²SCAN", "starting_structure": "a calculated one from the Alexandria database"}, "ground_state": {"method": "r²SCAN", "program": "our DFT code", "energy_above_hull_meV_per_atom": 9, "magnetic_order": "none"}, "notes_on_the_results": {"notes": ["VASP then ran DD-RSH-CAM on three of the defect's structures and on the perfect cell, with the atoms held. Those are the states that were stable in r²SCAN or might become so, and the hybrid hasn't tested any other charge. The valence-band top is the perfect cell's highest level, moved by r²SCAN's step from its k-point to the true top, and the gap of 2.6 eV is DD-RSH-CAM's by our DFT code. DD-RSH-CAM's share of exact exchange falls from 100% at short range to 15% at long range, which is the inverse of the crystal's electronic permittivity, and is half way between at 0.4 Å.", "As the Fermi level rises through the gap, the defect's charge goes from +1 to −1. (+1/−1) lies 2.19 eV above the valence-band top and 0.41 eV below the conduction-band bottom. It takes more than one electron at once (negative U), and there the charge 0 lies 0.39 eV higher by a hydrogen-like estimate.", "Counting from the valence-band top, the study from r²SCAN's energies, in HSE06's gap of 2.2 eV, has (+1/−1) at 1.79 eV. That puts (+1/−1) 0.38 eV below HSE06's conduction-band bottom.", "At a charge of +1, it has 1 Se at 1.53 Å. At a charge of −1, it has 2 Ga at 1.76 Å.", "The remaining notes are on the crystal's structure and ground state.", "The crystal lies 9 meV per atom above another structure of this formula, one from the Materials Project in space group I-4."]}, "run_times": {"this_property": ["Our DFT code, r²SCAN DFPT permittivity and Born charges with their ground state (7 atoms, 5×5×5 k-mesh, further k-points of its own for the field's response): 19 s on 16 vCPUs (AMD EPYC).", "Our DFT code, RPA@r²SCAN dielectric matrix at one q-point with its ground state (7 atoms, 2 k-points, 702 empty bands, 150 eV screening cutoff): 9 s on 16 vCPUs (Intel Xeon).", "Our DFT code, DD-RSH-CAM single point (7 atoms, 54 k-points): 13 s on 16 vCPUs (AMD EPYC).", "Our DFT code, DD-RSH-CAM's screened stand-in single point with band energies, 2 runs (7 atoms, 54 k-points, bands at 1 k-point): 44 to 45 s each on 16 vCPUs (Intel Xeon).", "Our DFT code, r²SCAN single point (7 atoms, 54 k-points): 7 s on 4 vCPUs (Intel Xeon).", "Our DFT code, HSE06 single point with band energies, 2 runs (7 atoms, 54 k-points, bands at 1 k-point): 20 to 42 s each on 16 vCPUs.", "Our DFT code, r²SCAN single point with band energies (7 atoms, 108 k-points, bands at 4 k-points): 8 s on 4 vCPUs (Intel Xeon).", "Our DFT code, r²SCAN DFPT Γ-point phonons, permittivity and Born charges with their ground state (7 atoms, 5×5×5 k-mesh, further k-points of its own for the field's response): 29 s on 16 vCPUs (AMD EPYC).", "pydefect, finite-size charge corrections, 12 runs: 2 s each on 4 vCPUs, summing to 24 s.", "Its runs, timed or not, include those on the perfect crystal, and the semilocal search for the defect's structures."]}}